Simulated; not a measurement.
{"formula": "BaLa4In5", "space_group": "P4/mmm", "property": "optical response and colour of a metal", "method": {"name": "r²SCAN", "program": "dft", "known_error": "In our tests on 21 metals, its reflectance near 633 nm missed the measured one by 4 percentage points in the median, but by 19 to 28 in copper, TiN and AuAl₂, and in an earlier test by 38 in VN."}, "notes": ["The spectrum is that of independent particles, without local fields or spin–orbit coupling. The free electrons' damping isn't calculated, but taken as 0.1 eV. The transitions between bands are smeared by 0.1 eV, and their lifetimes, which would smooth peaks and dips, are left out.", "A reflectance is a flat surface's at normal incidence, and the colour is that of its mirror reflection in daylight. They and ε are means over polarisations. The film is free-standing and has that mean ε, and the sunlight is AM1.5G. The sphere is far smaller than the wavelength, and a value for a range is a mean over photon energy. The dip is the lowest clear local minimum from 390 to 750 nm, and its place is only rough.", "r²SCAN misplaces the f levels of La, so the transitions from or to them are unreliable.", "The lowest plasmon is taken as the first energy at which ε₁ rises through zero with an ε₂ under 2, or under 5 if that zero is sharp. The strongest peak of energy loss can lie far higher. Over 8 eV ε₁ often grazes zero, so the plasmon can be many eV wide, and another zero could have counted. Its energy hasn't been tested against measurement."], "structure": {"cell": {"a": 4.021, "c": 20.034}, "sites": [["Ba", "1a", 0, 0, 0], ["La", "2g", 0, 0, 0.2086], ["La", "2g", 0, 0, 0.4031], ["In", "1d", 0.5, 0.5, 0.5], ["In", "2h", 0.5, 0.5, 0.1178], ["In", "2h", 0.5, 0.5, 0.3071]], "relaxed_in": "r²SCAN", "starting_structure": "a calculated one from the Alexandria database"}, "values": {"unscreened_plasma_energy_of_free_electrons_eV": 3.15, "least_unscreened_plasma_energy_over_polarisations_eV": 2.53, "polarisation_of_plasmon_and_onset": "across c", "lowest_plasmon_eV": 9.95, "interband_onset_eV": null, "reflectance_percent": {"450 nm": 57, "550 nm": 62, "633 nm": 59, "650 nm": 59}, "permittivity_at_633_nm": {"ε1": -4.4, "ε2": 22}, "dip_in_reflectance": {"wavelength_nm": 660, "reflectance_percent": 59}, "interband_ε2": {"0.5 eV": 34, "0.75 eV": 32, "1 eV": 42, "1.25 eV": 37, "1.5 eV": 29, "2 eV": 22, "3 eV": 8.3, "5 eV": 5.2}, "plasmonic_quality_−ε1/ε2_at_633_nm": 0.2, "colour_CIELAB": {"L*": 83, "a*": -4, "b*": 4, "C*": 5}, "sunlight_absorbed_by_an_opaque_piece_percent": 40, "daylight_through_a_10_nm_film_percent": 23, "width_of_hyperbolic_range_eV": 0.0, "absorption_of_a_small_sphere_in_water_um2_per_um3": {"400 to 700 nm": 21, "700 to 1350 nm": 4.5}, "mean_interband_ε2_from_800_to_2500_nm": 35}, "ground_state": {"method": "r²SCAN", "program": "dft", "energy_above_hull_meV_per_atom": 32, "magnetic_order": "none"}, "notes_on_the_results": {"notes": ["The free electrons' plasma energy is 3.15 eV (3.4 across c and 2.5 along c). The plasmon is given for light polarised across c, where the crystal conducts best. That polarisation's ε₁ first rises through zero at 0.57 eV, but with an ε₂ of 30 that is too damped to count as a plasmon. The lowest zero that is sharp, or has little loss, is the plasmon at 9.95 eV.", "Up to 8 eV, the mean ε₂ of the transitions between bands has local peaks of 42 at 1.0 eV and 6.9 at 5.4 eV. For light polarised across c, the ε₂ of the transitions between bands is already over 1 at 0.3 eV, the lowest energy that is looked at, so no onset is given. A clear window, in which it stays under 1 just above the plasmon, is looked for only where the plasmon lies under 5 eV.", "The absorption of a small sphere of it in water has no strong, clear peak between 0.5 and 5 eV, but rises to 82 μm² per μm³ by 5 eV. The sphere's plasmon needs ε₁ near −3.5 and a small ε₂.", "From 1.17 eV to 1.35 eV, ε₁ is negative for one polarisation and positive for another, and that is the widest of several such stretches. But to count as hyperbolic it has to be larger in size than ε₂ in both, and no such range is 0.05 eV wide. Within that stretch it comes nearest at 1.30 eV, where ε is −3.3 + 34i across c and 3.8 + 40i along c."]}, "run_times": {"this_property": ["r²SCAN single point with independent-particle optics (10 atoms, 256 k-points, 128-point k-mesh for the optics, 203 bands, k·p interpolation between the k-points): 3.2 min on 4 vCPUs (AMD EPYC)."]}}